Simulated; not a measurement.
{"formula": "AlICl6", "space_group": "P2_1", "property": "point defect", "of": {"defect": "Cl vacancy", "site": ["Cl", "2a", 0.1998, 0.04, 0.315]}, "method": {"name": "r²SCAN+rVV10 supercell at one k-point, searched from several starting structures in PBEsol, corrected for its size, and set against HSE06's band edges", "program": "VASP 6.6.1, with our DFT code for the band edges and the permittivity, and pydefect 0.10.1 for the correction", "known_error": "Seven anion vacancies' levels were 0.6 eV from measured ones on average; formation energies were 0.5 eV off for Schottky and Frenkel pairs, nearly all in halides, and a like calculation of neutral oxygen vacancies was 0.8 eV off."}, "notes": ["The remaining notes are on the crystal's structure and ground state.", "The gap of a halide in r²SCAN+rVV10 is typically 25 to 35% too narrow, by our tests.", "With spin–orbit coupling a gap in r²SCAN+rVV10 is usually too narrow, so it needn't be nearer the real one than the gap without."], "caution": "Some of these results are doubtful; see the notes after them.", "values": {"host_band_gap_eV": 3.42, "stable_charges": [1, 0, -1], "transition_levels": [{"charges": "+1/0", "above_valence_band_eV": 1.25, "below_conduction_band_eV": 2.17}, {"charges": "0/-1", "above_valence_band_eV": 1.26, "below_conduction_band_eV": 2.17}], "formation_energy_with_fermi_level_at_valence_band_top_eV": {"+1": 0.08, "0": 1.33, "-1": 2.59}, "formation_energy_with_fermi_level_in_mid_gap_eV": 0.88, "growth_for_these_energies": {"chemical_potentials_from_elements_at_0_K_eV": {"Cl": -0.12}, "in_equilibrium_with": ["the phases into which the crystal would decompose, in its place", "I₂ gas at 1000 K and 1 bar", "solid AlCl₃ from the Materials Project"]}, "unpaired_electrons": {"+1": 0, "0": 1, "-1": 0}, "capture_of_a_carrier": {"charge_before": 0, "captures": "electron", "zero_phonon_line_eV": 2.17, "relaxation_energy_eV": 1.44, "mean_phonon_energy_meV": null, "huang_rhys_factor": null, "classical_barrier_to_nonradiative_capture_eV": null, "emission_peak_if_radiative_eV": 0.73, "emission_width_at_300_K_eV": 0.65}}, "structure": {"cell": {"a": 6.052, "b": 10.849, "c": 6.981, "beta": 97.88}, "sites": [["Al", "2a", 0.0867, 0, 0.0215], ["I", "2a", 0.4856, 0.3422, 0.3062], ["Cl", "2a", 0.1888, 0.1272, 0.8224], ["Cl", "2a", 0.1932, 0.8138, 0.9521], ["Cl", "2a", 0.1998, 0.04, 0.315], ["Cl", "2a", 0.2005, 0.3868, 0.4915], ["Cl", "2a", 0.2778, 0.4924, 0.0007], ["Cl", "2a", 0.3053, 0.714, 0.4681]], "relaxed_in": "r²SCAN+rVV10", "starting_structure": "a measured one from the Crystallography Open Database"}, "ground_state": {"method": "r²SCAN+rVV10", "program": "our DFT code", "energy_above_hull_meV_per_atom": 9, "magnetic_order": "none"}, "notes_on_the_results": {"notes": ["Charges from +1 to −1 were calculated, in a supercell of 48 atoms whose images lie 9.8 Å apart. There, at one k-point, VASP relaxed nine defect structures with PBEsol, and then, with r²SCAN+rVV10, the best at each charge that the defect held. A relaxation stops, often at its first step in the second functional, once it is predicted to gain under 4 meV more in the first or 8 meV in the second, and that gain is counted. One that runs out of steps may have up to 50 meV left. The size correction (after Kumagai and Oba) uses a static permittivity of 4.1 to 7.1 by axis. Of two sites it is on the one that is lowest at a charge of +1, by 0.54 eV in PBEsol. Its other charges were started only there, and on another site its levels may differ. Of the six sites that Cl has, only three were calculated.", "Aligned by the mean electrostatic potential, HSE06's valence-band top lies 0.61 eV below r²SCAN+rVV10's, and its conduction-band bottom 0.29 eV above r²SCAN+rVV10's, whose gap is 2.52 eV with the supercell's settings. These values leave out spin–orbit coupling, which narrows the ground state's gap by 0.12 eV. Unless it is said below, a deep level stays put while those edges move, so its depth changes by that edge's shift.", "At a charge of +1, one Al atom nearby moves 1.3 Å away from the site, and then has 4 Cl at 2.07 to 2.27 Å. At a charge of 0, with one unpaired electron and 53% of the atoms' spin on one I, one Al atom nearby moves 1.4 Å away from the site, and then has 4 Cl at 2.10 to 2.19 Å. At a charge of −1, one Cl atom nearby moves 3.2 Å, into the empty site (so that the vacancy is then on that atom's site), and then has 1 Al at 2.12 Å.", "By these energies the crystal can't form from Cl₂ and I₂ at 1000 K and 1 bar (−1.20 eV for Cl and −1.06 eV for I), so, of the growths that its competing phases allow, the one that needs the least of those gases is taken, whether or not it is the best. These energies put the crystal 9 meV per atom above its competing phases, which is within the functional's error, so the chemical potentials are those at which those phases coexist.", "At a charge of 0 the defect can capture an electron from the conduction-band bottom, which frees 2.17 eV. The atoms then rearrange, by 23.7 amu^½ Å in mass-weighted distance, and give 1.44 eV to phonons, so the emission peaks at 0.73 eV. An atom moves by 1.5 Å or more, so that distance is too long if a like site lies nearer. By the forces that set off that motion, the phonons' mean energy is 16 meV, and so the Huang–Rhys factor is 89. That makes the band 0.36 eV wide at half its height in the cold, and 0.65 eV at 300 K. The two states' parabolas cross 0.09 eV up, which is the classical barrier to capture without light. Any error in HSE06's gap passes into these energies. One pair of parabolas doesn't describe so long a move, so the phonons' energy, the Huang–Rhys factor and the barrier can't be trusted. The electron is taken from its band's edge, though by this method it first traps itself in this crystal, by 1.33 eV, which would lower the zero-phonon line by as much. In our tests in GaN, this method's emission peaks were 0.15 to 0.9 eV too low.", "At a charge of −1 at least one starting structure didn't settle, or rearranged the whole cell, and is left out. It didn't settle on every site, so a lower one may have been missed.", "With the Fermi level less than 0.83 eV below the conduction-band bottom its energy is below zero, so it would form until it had pushed the Fermi level back.", "The charge 0 is stable by only 0.01 eV, which is within this method's error, so it may not be stable at all. At a charge of −1 the vacancy has moved from the site that is named to a neighbouring one, which may be of another kind. Only the nearest neighbours are listed, so longer bonds may be left out. HSE06 often makes so wide a gap too narrow, by a few tenths of an eV or, in the widest, by over 2 eV, so levels may lie further from one edge or both than is given, and one just inside the true gap may be missed. The edges' error also passes into the formation energies of charged states, and of those with a shallow or localised carrier."]}, "run_times": {"this_property": ["Our DFT code, r²SCAN single point (16 atoms, 24 k-points): 13 s on 4 vCPUs (Intel Xeon).", "Our DFT code, r²SCAN single point (16 atoms, 90 k-points): 26 s on 16 vCPUs (Intel Xeon).", "Our DFT code, r²SCAN single point with band energies (16 atoms, 24 k-points, bands at 79 k-points): 21 s on 16 vCPUs (Intel Xeon).", "Our DFT code, r²SCAN single point with band energies, 2 runs (16 atoms): 25 s (48 k-points, bands at 4 k-points) and 28 s (24 k-points, bands at 15 k-points) on 4 vCPUs (Intel Xeon).", "Our DFT code, HSE06 single point with band energies (16 atoms, 24 k-points, bands at 3 k-points): 2.2 min on 16 vCPUs (Intel Xeon).", "Our DFT code, r²SCAN DFPT Γ-point phonons, permittivity and Born charges with their ground state (16 atoms, 40 k-points, 192-point k-mesh for the field's response in a reduced basis): 22 min on 16 vCPUs (Intel Xeon).", "pydefect, finite-size charge corrections, 10 runs: 2 to 3 s each on 4 vCPUs, summing to 24 s.", "Its runs, timed or not, include those on the perfect crystal, and any on an element, but not those behind its hull of competing phases."]}}